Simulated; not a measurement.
{"formula": "AgScZrS4", "space_group": "Imma", "property": "band gap", "method": {"name": "HSE06, without phonons or spin–orbit coupling, but for the values that name the coupling", "program": "dft", "known_error": "In our tests on nine compounds of Cu with an early transition metal, HSE06 was usually too wide, by 0.3 eV on average, and in two such oxides of Ag it was within 0.25."}, "structure": {"cell": {"a": 7.589, "b": 7.593, "c": 10.738}, "sites": [["Ag", "4e", 0, 0.25, 0.6203], ["Sc", "4a", 0, 0, 0], ["Zr", "4c", 0.25, 0.25, 0.25], ["S", "8h", 0, 0.019, 0.2426], ["S", "8i", 0.2299, 0.25, 0.0121]], "relaxed_in": "r²SCAN", "starting_structure": "a calculated one from the Alexandria database"}, "values": {"band_gap_eV": 1.39, "gap_type": "direct", "valence_top_at": "Γ", "conduction_bottom_at": "Γ", "least_direct_gap_eV": 1.39, "band_gap_with_spin_orbit_eV": 1.39}, "ground_state": {"method": "r²SCAN", "program": "dft", "energy_above_hull_meV_per_atom": 0, "band_gap_eV": 0.83, "magnetic_order": "none"}, "notes_on_the_results": {"notes": ["Spin–orbit coupling doesn't change the gap in r²SCAN on this structure, and so is taken not to change HSE06's."]}, "run_times": {"this_property": ["HSE06 single point with band energies (14 atoms, 48 k-points, bands at 1 k-point): 30 s on 16 vCPUs (AMD EPYC).", "r²SCAN+SOC single point with band energies (14 atoms, 48 k-points, with a search for the band edges over many further k-points): 25 s on 16 vCPUs (AMD EPYC).", "Together these used 15 vCPU-minutes.", "Of these, the runs added for a study of the band edges with spin–orbit coupling (methods run: r²SCAN+SOC) used 6.7 vCPU-minutes.", "A calculation may also rest on runs that weren't added for it."]}}